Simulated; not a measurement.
{"formula": "La2CuSbS6", "space_group": "P2_1/c", "property": "orbital make-up of the electronic states", "method": {"name": "r²SCAN, with Löwdin's projections of the states", "program": "our DFT code", "known_error": "In our tests on 61 crystals, our DFT code and VASP agreed within 0.05 eV on a centre and 1 point on a share nine times in ten, but another choice of orbitals often changes a share by 10 to 60% of itself, and typically moves a centre by 0.1 eV, or by 0.3 for an early metal's d and 0.7 for a metal's p."}, "notes": ["Our DFT code projects the states on free atoms' orbitals, made orthogonal by Löwdin's method, and our own script averages over energy, so counts and shares are approximate.", "A shell's centre is the mean energy of the middle 80% of its filled states, over all its element's atoms, and its marks are the means around their 10% and 90% points. Its count includes its share of the bonds, so a formally empty shell has one too.", "Energies are from the Fermi level, and states are counted down to −12 eV, or −17 for La 5d, Sb 5s, Sb 5p and S 3p. A shell may have gaps between its marks, so its centre is a mean and needn't be a level. Weight in a distant band can pull a mark far out, and the centre too.", "Densities of states are of both spins, and are converged to about 5%, except beside narrow peaks and in dips. Those at the Fermi level are averaged over about 0.1 eV, so beside a steep edge they take in its tail.", "The rest of the states lies in shells that aren't named, such as most elements' outer s, or in no orbital, as between the atoms. Most metals' empty p shells aren't projected on, so their neighbours' counts and shares take in part of that weight.", "The d shell of La is wide enough to take in part of the neighbours' states, so its weight in the filled states and at the Fermi level can be too high.", "The f shell of La is empty in the free atom, so its count is mixed in from other states, and its weight in the filled states and at the Fermi level depends much on the projection.", "These states are calculated without spin–orbit coupling, which would split Sb 5p.", "The remaining notes are on the crystal's structure and ground state.", "r²SCAN puts Cu's and Ag's filled d levels too high, so such a compound's gap is typically 0.6 to 1.1 eV too narrow, and can close."], "structure": {"cell": {"a": 6.542, "b": 7.243, "c": 11.32, "beta": 124.36}, "sites": [["La", "4e", 0.2125, 0.1018, 0.7492], ["Cu", "2a", 0, 0, 0], ["Sb", "2d", 0.5, 0, 0.5], ["S", "4e", 0.1289, 0.1841, 0.4486], ["S", "4e", 0.266, 0.6886, 0.4513], ["S", "4e", 0.3517, 0.0208, 0.241]], "relaxed_in": "r²SCAN", "starting_structure": "a calculated one from the Alexandria database"}, "values": {"filled_shells": {"La 5d": {"electrons_per_atom": 1.7, "centre_eV": null, "lower_mark_eV": null, "upper_mark_eV": -1.4}, "La 4f": {"electrons_per_atom": 0.2, "centre_eV": -2.01, "lower_mark_eV": -3.9, "upper_mark_eV": -0.8}, "Cu 3d": {"electrons_per_atom": 9.6, "centre_eV": -2.05, "lower_mark_eV": -3.5, "upper_mark_eV": -0.7}, "Sb 5s": {"electrons_per_atom": 1.5, "centre_eV": -10.22, "lower_mark_eV": -14.2, "upper_mark_eV": -4.1}, "Sb 5p": {"electrons_per_atom": 2.4, "centre_eV": null, "lower_mark_eV": null, "upper_mark_eV": -2.6}, "S 3p": {"electrons_per_atom": 4.7, "centre_eV": -2.79, "lower_mark_eV": -5.4, "upper_mark_eV": -1.0}}, "states_at_the_fermi_level_per_eV_per_atom": 0.047, "mean_states_per_eV_per_atom_in_ranges_from_the_fermi_level": {"−1.5 to 0 eV": 0.6, "−0.3 to 0 eV": 0.3, "0 to 0.3 eV": 0.029, "0 to 1.5 eV": 0.13}, "shares_at_the_fermi_level_percent": {"S 3p": 52, "Cu 3d": 35, "La 5d": 3, "Sb 5s": 3, "La 4f": 1, "Sb 5p": 1, "the rest": 5}, "states_at_the_fermi_level_per_eV_per_atom_of_its_element": {"La 5d": 0.006, "La 4f": 0.003, "Cu 3d": 0.16, "Sb 5s": 0.012, "Sb 5p": 0.005, "S 3p": 0.041}}, "ground_state": {"method": "r²SCAN", "program": "our DFT code", "energy_above_hull_meV_per_atom": 74, "magnetic_order": "none"}, "notes_on_the_results": {"notes": ["Part of La 5d lies far down, among the s bands, which pull its lower mark down to −12.6 eV, and can pull its centre too, which comes out at −4.16 eV, so neither is given as a value.", "Part of Sb 5p lies far down, among the s bands, which pull its lower mark down to −12.9 eV, and can pull its centre too, which comes out at −6.63 eV, so neither is given as a value.", "Within 1.5 eV of the Fermi level the density of states, per eV and atom and averaged over about 0.1 eV, is highest (1.13) at −1.25 eV. Within 1.5 eV of the Fermi level it is lowest (0.002) at the upper end of that range."]}, "run_times": {"this_property": ["Our DFT code, r²SCAN single point with density of states (20 atoms, 120 k-points, 630-point k-mesh for the density of states): 82 s on 16 vCPUs (AMD EPYC)."]}}